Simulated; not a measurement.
{"formula": "MgCrO4", "space_group": "C2/m", "property": "large polarons", "method": {"name": "r²SCAN, by Fröhlich's model and Feynman's solution of it, from the band masses, the Born charges and the vibrations at Γ", "program": "dft", "known_error": "In our tests on six simple semiconductors and halides, the electrons' coupling lay within 20% of the value that follows from measurements in five (listed by Devreese, arXiv:cond-mat/0004497) and was half of it in CuCl (whose measured phonon we took from memory), and holes, edges of d or f bands and compounds of Pb, Bi or Po weren't tested."}, "notes": ["Masses are in electron masses, at the polar phonons' energy from each band edge, and α is the Fröhlich coupling. The model leaves out short-range forces, which can trap a carrier whatever its α.", "Here k is in the reciprocal vectors of the cell that is given.", "The remaining notes are on the crystal's structure and ground state.", "A real form can lie above another if it is made at high pressure or temperature. DFT can also misrank two forms, as r²SCAN puts rutile above anatase, and hcp Co above bcc.", "In a chromate or an alkali metal's vanadate, the gap in r²SCAN can be too wide, as four were by 15 to 23% in our tests."], "caution": "Some of these results are doubtful; see the notes after them.", "structure": {"cell": {"a": 9.92, "b": 9.125, "c": 6.743, "beta": 103.89}, "sites": [["Mg", "4g", 0, 0.1806, 0], ["Mg", "4i", 0.2043, 0, 0.3641], ["Cr", "4h", 0, 0.2551, 0.5], ["Cr", "4i", 0.2754, 0, 0.9108], ["O", "4i", 0.143, 0, 0.0373], ["O", "4i", 0.2135, 0, 0.6667], ["O", "8j", 0.0441, 0.1556, 0.3167], ["O", "8j", 0.133, 0.3533, 0.6038], ["O", "8j", 0.136, 0.3524, 0.0233]], "relaxed_in": "r²SCAN", "starting_structure": "a calculated one from the Materials Project"}, "values": {"electron_frohlich_coupling": null, "electron_polaron_binding_meV": null, "electron_polaron_mass_m_e": null, "hole_frohlich_coupling": null, "hole_polaron_binding_meV": null, "hole_polaron_mass_m_e": null, "mean_longitudinal_polar_phonon_meV": 67}, "ground_state": {"method": "r²SCAN", "program": "dft", "energy_above_hull_meV_per_atom": 14, "magnetic_order": "none"}, "notes_on_the_results": {"notes": ["ε∞ is 3.38 and ε₀ is 7.43, and 1/ε∞ − 1/ε₀, as a mean over directions, is 0.161. The longitudinal polar modes that screen most lie between 42 and 134 meV. One mean stands for them only roughly.", "Electrons, at Γ: the conductivity mass is 3.4, and α uses ⟨√m⟩² = 4.4. Summed over the polar modes, α is 4.93, and with a mean phonon of 68 meV the length √(ħ/2mω) is 3.6 Å. The polaron is bound by 359 meV, and its mass is 18. With the band's anisotropy, the coupling is taken to add to the polaron's mass as α = 5.47 would in a round band. By direction and band, the masses run from about 2.7 to 12 or more, so one mass stands for them only roughly. So heavy a carrier, with so short a length, may really be a small polaron, which this model doesn't describe. None of these numbers for the electrons counts as a value, since in r²SCAN another valley at a point near k = (1, 0, −0.5), or a flat stretch of the band, lies within 0.05 eV of their edge, and the model leaves that out.", "Holes, at Γ: the conductivity mass is 5.6, and α uses ⟨√m⟩² = 8.5. Summed over the polar modes, α is 6.79, and with a mean phonon of 68 meV the length √(ħ/2mω) is 2.6 Å. The polaron is bound by 531 meV, and its mass is 650. With the band's anisotropy, the coupling is taken to add to the polaron's mass as α = 10.05 would in a round band. By direction and band, the masses run from about 2.9 to 210 or more, so one mass stands for them only roughly. The polaron's binding and mass are unsure, since so strongly coupled a carrier may well trap itself and hop, which a large polaron's model doesn't describe. None of these numbers for the holes counts as a value, since in r²SCAN another valley at a point near k = (0.98, 0, −0.47), or a flat stretch of the band, lies within 0.05 eV of their edge, and the model leaves that out.", "The remaining notes are on the crystal's structure and ground state.", "The crystal lies 14 meV per atom above another structure of this formula, one from the Materials Project in space group Cmcm."]}, "run_times": {"this_property": ["r²SCAN DFPT Γ-point phonons, permittivity and Born charges with their ground state (24 atoms, 50 k-points, further k-points of its own for the field's response): 59 s on 16 vCPUs (AMD EPYC).", "r²SCAN single point with band energies, 4 runs (24 atoms, 36 k-points): from 5 s (bands at 20 k-points) to 13 s (bands at 105 k-points) on 16 vCPUs (AMD EPYC), summing to 33 s.", "r²SCAN single point with band energies, 2 runs (24 atoms, 36 k-points): 14 s (bands at 10 k-points) and 17 s (bands at 15 k-points) on 4 vCPUs (AMD EPYC).", "Together these used 27 vCPU-minutes."]}}